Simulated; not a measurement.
{"formula": "Sr3Ta2O8", "space_group": "R-3m", "property": "Seebeck coefficient against doping and temperature", "of": {"carriers": "holes"}, "method": {"name": "Boltzmann equation at a constant relaxation time, on r²SCAN's bands with spin–orbit coupling", "program": "The DFT code and BoltzTraP2 26.3.1", "known_error": "In our only tests with gaps over 1 eV in r²SCAN, on three oxides and TiCoSb, whose gaps reach 2.2 eV, it fell short of all 14 measured coefficients, typically by a third."}, "notes": ["BoltzTraP2 interpolated the bands from 127 k-points that symmetry leaves distinct, and misses further points near the edges by about 2 meV.", "Each mass is that of one parabolic band with as many holes and the same conductivity or Seebeck coefficient.", "The values without an axis are for grains of all orientations side by side.", "While one sign of carrier conducts, the coefficient depends on how the relaxation time changes with energy, and not on its length. The second set of values has scattering in proportion to the density of states, which in doped crystals missed measurements by more, nearly always falling short, and sometimes had the wrong sign.", "Doping only moves the Fermi level in the static crystal's bands, which is crude at 10²¹ per cm³. Phonon drag and polarons are left out, and whether the crystal can be so doped or so heated isn't calculated.", "The remaining notes are on the crystal's structure and ground state.", "In a wide-gap oxide of Ti, V, Nb, Ta, Mo or W, the gap in r²SCAN is typically 0 to 15% below the measured edge of absorption, by our tests."], "caution": "Some of these results are doubtful; see the notes after them.", "values": {"net_doping_per_cm3": [1e+18, 1e+19, 1e+20, 1e+21], "seebeck_coefficient_microvolt_per_K": {"300 K": [772, 574, 375, 179], "600 K": [827, 628, 430, 232], "900 K": [861, 663, 464, 266]}, "seebeck_coefficient_with_scattering_by_density_of_states_microvolt_per_K": {"300 K": [738, 540, 342, 154], "600 K": [804, 606, 408, 210], "900 K": [842, 643, 445, 247]}, "seebeck_coefficient_by_axis_microvolt_per_K": {"a": {"300 K": [772, 573, 375, 177], "600 K": [823, 625, 426, 227], "900 K": [857, 658, 460, 262]}, "c": {"300 K": [773, 574, 377, 184], "600 K": [838, 639, 441, 244], "900 K": [873, 675, 476, 278]}}, "conductivity_over_relaxation_time_1e18_per_ohm_m_s": {"300 K": [0.0082, 0.082, 0.82, 7.6], "600 K": [0.0056, 0.056, 0.56, 5.3], "900 K": [0.0042, 0.042, 0.41, 4.0]}, "conductivity_over_relaxation_time_by_axis_1e18_per_ohm_m_s": {"a": {"300 K": [0.0093, 0.093, 0.92, 8.6], "600 K": [0.0063, 0.063, 0.62, 5.9], "900 K": [0.0045, 0.045, 0.45, 4.3]}, "c": {"300 K": [0.0061, 0.061, 0.6, 5.6], "600 K": [0.0044, 0.044, 0.44, 4.1], "900 K": [0.0034, 0.034, 0.34, 3.3]}}, "fermi_level_below_the_valence_band_top_eV": {"300 K": [-0.18, -0.12, -0.06, 0.01], "600 K": [-0.41, -0.29, -0.17, -0.04], "900 K": [-0.65, -0.48, -0.3, -0.11]}, "conductivity_mass_in_electron_masses": {"300 K": [3.4, 3.4, 3.5, 3.7], "600 K": [5.0, 5.0, 5.0, 5.3], "900 K": [6.8, 6.8, 6.8, 7.1]}, "seebeck_mass_in_electron_masses": {"300 K": [8.6, 8.6, 8.6, 8.0], "600 K": [6.6, 6.6, 6.6, 6.3], "900 K": [5.7, 5.7, 5.7, 5.6]}, "highest_power_factor_over_relaxation_time_1e10_W_per_m_K2_s": {"300 K": 24, "600 K": 28, "900 K": 28}, "doping_at_that_power_factor_per_cm3": {"300 K": 1e+21, "600 K": 1e+21, "900 K": 1e+21}, "seebeck_coefficient_at_that_power_factor_microvolt_per_K": {"300 K": 182, "600 K": 232, "900 K": 266}, "gap_of_these_bands_eV": 4.88}, "structure": {"cell": {"a": 5.939, "c": 20.08}, "sites": [["Sr", "3a", 0, 0, 0], ["Sr", "6c", 0, 0, 0.1941], ["Ta", "6c", 0, 0, 0.4039], ["O", "6c", 0, 0, 0.3127], ["O", "18h", 0.1631, 0.8369, 0.1007]], "relaxed_in": "r²SCAN", "starting_structure": "a calculated one from the Alexandria database"}, "ground_state": {"method": "r²SCAN", "program": "dft", "energy_above_hull_meV_per_atom": 95, "magnetic_order": "none"}, "notes_on_the_results": {"notes": ["The bands have a gap of 4.88 eV, against a gap of 4.88 eV without spin–orbit coupling.", "Within 0.3 eV of their top, the valence bands have maxima at a point near k = (0.43, 0, 1.47) (6 valleys), at Γ (one valley, 0.02 eV lower), at the zone-boundary point k = (0, 0, 1.5) (one valley, 0.04 eV lower), at the zone-boundary point k = (0, 0, 1.5) (one valley, 0.09 eV lower) and further off at other points. Here k is in the reciprocal axes of the conventional cell. Valleys with a barrier of under 15 meV between them count as one.", "The highest power factor is sought among the dopings of 10¹⁷ to 10²¹ per cm³ that give the coefficient the carriers' own sign, and leave the Fermi level within 0.5 eV of the gap. At 600 and 900 K it is still rising at one of those limits.", "The remaining notes are on the crystal's structure and ground state.", "Another structure of this formula, one from the Materials Project in space group C2/c, lies 27 meV per atom below the crystal."]}, "run_times": {"this_property": ["r²SCAN+SOC single point with band energies, 3 runs (13 atoms, 4×4×4 k-mesh): from 14 s (bands at 28 k-points) to 42 s (bands at 117 k-points) on 16 vCPUs (Intel Xeon), summing to 74 s.", "BoltzTraP2, band interpolation and Boltzmann transport (13 atoms, 14 bands, 127 irreducible k-points): 5 s on 4 vCPUs (Intel Xeon).", "BoltzTraP2, band interpolation and search for valleys (13 atoms, 14 bands, 127 irreducible k-points): 2 s on 4 vCPUs (Intel Xeon).", "Together these used 20 vCPU-minutes."]}}